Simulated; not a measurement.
{"formula": "Pd6Zn", "space_group": "R-3m", "property": "electric field gradients and quadrupole couplings", "method": {"name": "r²SCAN", "program": "our DFT code", "known_error": "In our tests on 74 crystals, 83 quadrupole couplings of various elements lay typically 10% from the measured ones, and within 25% four times in five, though small ones can be far off."}, "notes": ["The gradients are for atoms at rest. Vzz is the tensor's principal value of largest size. A coupling is the size of eQVzz/h, for the isotope's tabulated quadrupole moment Q (Stone, IAEA, INDC(NDS)-0833, 2021). A site's number counts its element's sites in the structure's order."], "caution": "Some of these results are doubtful; see the notes after them.", "values": {"sites": {"Pd1": {"Vzz_1e21_V_per_m2": -0.64, "asymmetry": 0.0, "isotope": "105Pd", "quadrupole_coupling_size_MHz": 10.1, "highest_NQR_line_MHz": 3.04}, "Pd2": {"Vzz_1e21_V_per_m2": -0.28, "asymmetry": 0.0, "isotope": "105Pd", "quadrupole_coupling_size_MHz": 4.49, "highest_NQR_line_MHz": 1.35}, "Pd3": {"Vzz_1e21_V_per_m2": null}, "Zn": {"Vzz_1e21_V_per_m2": -0.48, "asymmetry": 0.0, "Vzz_axis": "along c (towards a neighbouring Pd)", "isotope": "67Zn", "quadrupole_coupling_size_MHz": 1.41, "highest_NQR_line_MHz": 0.424}}}, "structure": {"cell": {"a": 4.374, "c": 18.78}, "sites": [["Pd", "6c", 0, 0, 0.1402], ["Pd", "6c", 0, 0, 0.2879], ["Pd", "6c", 0, 0, 0.4295], ["Zn", "3a", 0, 0, 0]], "relaxed_in": "r²SCAN", "starting_structure": "a calculated one from the Alexandria database"}, "ground_state": {"method": "r²SCAN", "program": "our DFT code", "energy_above_hull_meV_per_atom": 70, "magnetic_order": "none"}, "notes_on_the_results": {"notes": ["In 10²¹ V/m², Vzz comes out as +0.02 (asymmetry 0.00) at Pd3. That isn't given as a value, since it changes much with the k-points.", "The gradient at Pd1 and Pd2 is what is left of large parts that cancel. In our repeats of gradients over 0.3 × 10²¹ V/m² that passed our other checks, our DFT code's and VASP's sizes differed by over a quarter at 3 of 36 sites of Pd and 12 of 55 of Pt.", "At Pd1 and Pd2, a coarser mesh of k-points may change the gradient by up to a quarter, or by 0.04 × 10²¹ V/m² where it is small."]}, "run_times": {"this_property": ["Our DFT code, r²SCAN single point with electric field gradients (7 atoms, 4,000 k-points): 26 s on 16 vCPUs (Intel Xeon).", "Our DFT code, r²SCAN single point with electric field gradients (7 atoms, 2,048 k-points): 48 s on 4 vCPUs (Intel Xeon).", "Together these used 10 vCPU-minutes."]}}